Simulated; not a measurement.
{"formula": "IrSbS", "space_group": "Pbca", "property": "point defect", "of": {"defect": "P on S's site"}, "method": {"name": "HSE06 supercell at one k-point, with the atoms held where r²SCAN left them after a search in PBEsol, and corrected for its size", "program": "VASP 6.6.1, with our DFT code for the band gap and the permittivities, our DFT code for the step to the valence-band top, and pydefect 0.10.1 for the correction", "known_error": "Only two deep acceptors' levels were checked, which were 0.06 and 0.13 eV deeper than measured. Any check of this hybrid's levels against measurement, here or in the notes, used r²SCAN's step from the supercell's highest filled level to the valence-band top. None was repeated with the hybrid's own step, which is used here. That step is calculated in our DFT code, and is taken to be the same in VASP."}, "notes": ["Charges from +1 to −1 were calculated, in a supercell of 96 atoms whose images lie 12.3 Å apart. There, at one mean-value k-point, away from Γ, VASP relaxed nine defect structures with PBEsol, and then, with r²SCAN, the best at each charge that the defect held. A relaxation stops, often at its first step in the second functional, once it is predicted to gain under 4 meV more in the first or 8 meV in the second, and that gain is counted. One that runs out of steps may have up to 50 meV left. The size correction (after Kumagai and Oba) uses a static permittivity of 17.3 to 19.3 by axis.", "Only the nearest neighbours are listed, so longer bonds may be left out.", "The remaining notes are on the crystal's structure and ground state.", "The gap in r²SCAN is typically 20 to 30% too narrow, by our tests."], "caution": "Some of these results are doubtful; see the notes after them.", "values": {"host_band_gap_eV": 2.08, "stable_charges": [1, -1], "further_charges_may_be_stable": true, "transition_levels": [{"charges": "+1/-1", "above_valence_band_eV": 0.5, "below_conduction_band_eV": 1.59}]}, "structure": {"cell": {"a": 6.074, "b": 6.159, "c": 12.189}, "sites": [["Ir", "8c", 0.0102, 0.1755, 0.1202], ["Sb", "8c", 0.118, 0.061, 0.3203], ["S", "8c", 0.1226, 0.6905, 0.5675]], "relaxed_in": "r²SCAN", "starting_structure": "a guess, made by putting other elements into another crystal's structure, and relaxing or resizing it with learned potentials"}, "ground_state": {"method": "r²SCAN", "program": "our DFT code", "energy_above_hull_meV_per_atom": 0, "magnetic_order": "none"}, "notes_on_the_results": {"notes": ["VASP then ran HSE06 on three of the defect's structures and on the perfect cell, with the atoms held. Those are the states that were stable in r²SCAN or might become so, and the hybrid hasn't tested any other charge. The valence-band top is the perfect cell's highest level, moved by HSE06's own step from its k-point to the true top, and the gap of 2.1 eV is HSE06's by our DFT code. These values leave out spin–orbit coupling, which hardly changes the ground state's gap. The step from the perfect cell's highest filled level to the valence-band top is 0.06 eV, by two HSE06 runs in our DFT code on r²SCAN's structures: the perfect supercell at its one k-point, and the crystal's own cell on a k-mesh. Having only one k-point shifts that level, usually downwards through the exact exchange, and counting the step from it cancels that error.", "As the Fermi level rises through the gap, the defect's charge goes from +1 to −1. (+1/−1) lies 0.50 eV above the valence-band top and 1.59 eV below the conduction-band bottom. It takes more than one electron at once, but there the charge 0 lies 0.03 eV higher, so near that a negative U isn't shown.", "At a charge of −1, it has 3 Ir at 2.41 Å and 1 Sb at 2.51 Å, where S had 3 Ir at 2.43 to 2.46 Å and 1 Sb at 2.52 Å. At a charge of +1, it has 3 Ir at 2.31 to 2.41 Å and 1 Sb at 2.51 Å, where S had 3 Ir at 2.43 to 2.46 Å and 1 Sb at 2.52 Å.", "Another form of this crystal is 4 meV per atom lower, so this one may be unstable to a distortion that this supercell can't hold."]}, "run_times": {"this_property": ["Our DFT code, r²SCAN single point (24 atoms, 24 k-points): 16 s on 4 vCPUs (AMD EPYC).", "Our DFT code, HSE06 single point with band energies (24 atoms, 75 k-points, bands at 6 k-points): 7.0 min on 32 vCPUs (AMD EPYC).", "Our DFT code, r²SCAN single point with band energies (24 atoms, 75 k-points, bands at 4 k-points): 9 s on 16 vCPUs (AMD EPYC).", "Our DFT code, r²SCAN DFPT Γ-point phonons, permittivity and Born charges with their ground state (24 atoms, 48 k-points, further k-points of its own for the field's response): 2.7 min on 16 vCPUs (AMD EPYC).", "pydefect, finite-size charge corrections, 10 runs: 1 to 2 s each on 4 vCPUs (AMD EPYC), summing to 16 s.", "Our DFT code, HSE06 single point of the perfect supercell for the step to the valence-band top (96 atoms, 1 k-point): 66 s on 16 vCPUs (Intel Xeon).", "Our DFT code, HSE06 single point with band edges for the step to the valence-band top (24 atoms, 32 k-points): 59 s on 16 vCPUs (Intel Xeon).", "Its runs, timed or not, include those on the perfect crystal, and the semilocal search for the defect's structures."]}}